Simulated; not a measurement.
{"formula": "Ta5B6", "space_group": "Cmmm", "property": "thermal expansion", "method": {"name": "the quasi-harmonic approximation to first order (Grüneisen's relation), by finite displacements in r²SCAN", "program": "The DFT code for the forces and stresses, with our own scripts for the phonons and their sums", "known_error": "In our test of r²SCAN on 24 metals, mostly elements, the mean coefficient near 300 K was typically 10% from the measured one, and nine in ten were within 27%, while along an axis r²SCAN and PBEsol differed by up to 7 × 10⁻⁶/K in seven metals, and by 17 in a layered one."}, "notes": ["The phonons are frozen waves at 4 special wavevectors, in supercells of up to 22 atoms, with the crystal pulled and pushed by up to 0.8%.", "The modes and the stiffness are kept as at 0 K, so above 300 K a real crystal's coefficient usually rises further than these do.", "The full quasi-harmonic approximation, which lets the crystal soften as it swells and here, as a simplification, takes each frequency as a straight line in the strain, is no surer than the first order.", "In our test, a finer set of wavevectors typically moved the Grüneisen parameter of a group of modes by under 0.1, but by up to 0.4, and its mean frequency by up to 6%.", "The listed modes are at the volume of 0 K, and their Grüneisen parameters are for pressure from all sides. A single mode's is less sure than a group's, above all at a low frequency.", "In a metal the axes are much less sure than their mean.", "Left out are defects, melting and other changes of phase, and any anharmonicity beyond the modes' shift with strain.", "A mean coefficient is over the directions, and at one temperature unless a range is named. The bulk moduli are Reuss's bound. Those at 0 and 300 K are the static lattice's at those temperatures' volumes, so they have only the softening that comes from swelling. The modes are grouped by frequency, and their Grüneisen parameters are weighted by heat capacity. Those, the thermal pressures and any compliances are at the volume of 0 K with zero-point motion, and the mean coefficient is the thermal pressure over three times the modulus there.", "Wavevectors q are in the reciprocal axes of the conventional cell. After ≡ comes the shortest equivalent one.", "The values leave out spin–orbit coupling."], "values": {"mean_linear_expansion_at_300_K_1e-6_per_K": 5.1, "expansion_by_axis_at_300_K_1e-6_per_K": {"a": 3.9, "b": 5.7, "c": 5.8}, "thermal_pressure_by_axis_at_300_K_MPa_per_K": {"a": 4.2, "b": 4.9, "c": 4.7}, "compliances_at_0_K_per_TPa": {"S11": 1.99, "S22": 1.88, "S33": 2.32, "S12": -0.29, "S13": -0.61, "S23": -0.51}, "mean_linear_expansion_by_temperature_1e-6_per_K": {"100 K": 2.2, "200 K": 4.0, "300 K": 5.1, "400 K": 5.8, "500 K": 6.2, "700 K": 6.6, "1000 K": 6.8, "1300 K": 6.9}, "mean_linear_expansion_from_300_to_1000_K_1e-6_per_K": 6.3, "fully_quasi_harmonic_expansion_at_300_K_1e-6_per_K": 5.2, "mean_gruneisen_parameter_at_300_K": 1.62, "mean_frequency_by_half_of_the_modes_cm-1": {"lower": 191, "upper": 602}, "gruneisen_parameter_by_half_of_the_modes": {"lower": 1.7, "upper": 1.5}, "part_of_mean_expansion_by_half_of_the_modes_1e-6_per_K": {"lower": 3.3, "upper": 1.7}, "thermal_pressure_at_300_K_MPa_per_K": 4.6, "zero_point_swelling_percent_of_volume": 0.58, "volume_at_300_K_Å3_per_atom": 10.73, "density_at_300_K_g_per_cm3": 13.64, "static_bulk_modulus_GPa": 304, "bulk_modulus_at_0_K_GPa": 298, "bulk_modulus_at_300_K_GPa": 296, "heat_capacity_at_constant_pressure_at_300_K_J_per_K_mol_atoms": 18.3, "specific_heat_at_300_K_J_per_g_K": 0.208, "electrons_part_of_heat_capacity_J_per_K_mol_atoms": 0.2, "calculated_wavevectors": [{"at": "q = (1, 0, 0) ≡ (0, 1, 0)", "percent_of_zone": 25.0, "modes_as_cm-1_and_gruneisen_parameter": [[57, 1.4], [57, 1.4], [61, 1.4], [62, 1.4], [92, 1.6], [93, 1.7], [139, 1.7], [148, 1.7], [150, 1.8], [151, 1.5], [166, 1.8], [170, 1.86], [190, 1.68], [203, 1.74], [205, 1.81], [445, 1.67], [467, 1.74], [483, 1.56], [499, 1.33], [501, 1.66], [536, 1.72], [543, 1.63], [549, 1.53], [554, 1.53], [566, 1.54], [569, 1.73], [583, 1.47], [583, 1.55], [588, 2.04], [656, 1.32], [668, 1.88], [682, 1.77], [772, 1.56]]}, {"at": "q = (1, 0, 1/2) ≡ (0, 1, 1/2)", "percent_of_zone": 25.0, "modes_as_cm-1_and_gruneisen_parameter": [[141, 2.5], [144, 2.0], [153, 1.7], [159, 1.7], [159, 1.6], [163, 1.5], [167, 1.6], [173, 1.73], [175, 1.79], [177, 1.52], [179, 1.58], [182, 1.51], [188, 1.65], [190, 1.91], [192, 1.84], [457, 1.73], [457, 1.53], [459, 1.87], [481, 1.36], [488, 1.51], [489, 1.85], [560, 1.74], [599, 1.5], [607, 1.4], [621, 1.89], [623, 1.45], [635, 1.24], [640, 1.2], [657, 1.27], [668, 1.24], [677, 1.8], [692, 1.79], [754, 1.58]]}, {"at": "q = (1/2, 1/2, 0)", "percent_of_zone": 25.0, "modes_as_cm-1_and_gruneisen_parameter": [[147, 1.7], [150, 2.3], [151, 1.8], [161, 1.5], [163, 1.8], [164, 1.8], [166, 1.8], [166, 1.6], [167, 1.7], [170, 1.49], [185, 1.82], [201, 1.62], [208, 1.68], [219, 1.62], [219, 1.61], [492, 1.77], [495, 1.54], [508, 1.69], [508, 1.71], [550, 1.58], [556, 1.55], [561, 1.55], [562, 1.41], [564, 1.09], [581, 1.52], [581, 1.52], [651, 1.48], [651, 1.53], [657, 1.63], [662, 1.44], [676, 1.34], [721, 1.5], [759, 1.67]]}, {"at": "q = (1/2, 1/2, 1/2)", "percent_of_zone": 25.0, "modes_as_cm-1_and_gruneisen_parameter": [[142, 2.5], [164, 1.7], [166, 1.6], [176, 1.63], [176, 1.64], [177, 1.63], [178, 1.68], [181, 1.55], [183, 1.51], [183, 1.61], [189, 1.48], [198, 1.56], [201, 1.56], [208, 1.53], [209, 1.54], [484, 1.5], [523, 1.56], [523, 1.56], [539, 1.47], [540, 1.13], [594, 1.43], [598, 1.42], [611, 1.38], [616, 1.85], [627, 1.65], [628, 1.64], [632, 1.37], [632, 1.37], [641, 1.2], [650, 1.41], [685, 1.61], [685, 1.42], [761, 1.66]]}]}, "measured": ["Measured: volume 10.61 Å³/atom (diffraction)."], "structure": {"cell": {"a": 3.142, "b": 22.657, "c": 3.288}, "sites": [["Ta", "2a", 0, 0, 0], ["Ta", "4i", 0, 0.3857, 0], ["Ta", "4j", 0, 0.1943, 0.5], ["B", "4i", 0, 0.2733, 0], ["B", "4j", 0, 0.0825, 0.5], ["B", "4j", 0, 0.4604, 0.5]], "relaxed_in": "r²SCAN", "starting_structure": "a measured one from the Crystallography Open Database"}, "ground_state": {"method": "r²SCAN", "program": "dft", "energy_above_hull_meV_per_atom": 0, "magnetic_order": "none"}, "notes_on_the_results": {"notes": ["The wavevectors were chosen by the learned potentials PET-OMAD and PET-MAD, which give 5.9 and 5.8 × 10⁻⁶/K for the mean coefficient, on structures that the potentials relaxed and DFT didn't. To judge by them, this set may miss the mean coefficient by 0.1 × 10⁻⁶/K, and an axis by 0.6.", "No mode at these wavevectors has a negative Grüneisen parameter.", "In DFT the crystal has no imaginary mode at the wavevectors that were calculated for these numbers, near the volume that zero-point motion gives it. The electrons are smeared by 0.25 eV, which can hide an instability that comes from states near the Fermi level. The crystal is stable throughout the zone in the learned potentials PET-OMAD, PET-MAD and PET-OMat, on structures that the potentials relaxed and DFT didn't.", "A separate calculation of its harmonic spectrum, by frozen waves, found no imaginary mode at its own wavevectors."]}, "run_times": {"this_property": ["The learned potential PET-OMAD, relaxation, and quasi-harmonic phonons in supercells (11-atom unit cell): 4.3 min on 4 vCPUs (AMD EPYC).", "The learned potential PET-MAD, relaxation, and quasi-harmonic phonons in supercells (11-atom unit cell): 6.5 min on 4 vCPUs (AMD EPYC).", "The learned potential PET-OMat, relaxation, and quasi-harmonic phonons in supercells (11-atom unit cell): 4.2 min on 4 vCPUs (AMD EPYC).", "r²SCAN single point, 26 runs (11 atoms, 630 k-points): 11 to 26 s each on 4 vCPUs (AMD EPYC), summing to 8.2 min.", "r²SCAN single point, 198 runs (22 atoms): from 13 s (120 k-points) to 29 s (144 k-points) on 16 vCPUs (AMD EPYC), summing to 61 min.", "Together these used 18 vCPU-hours."]}}